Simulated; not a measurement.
{"formula": "LaMgCuSn2", "space_group": "I-4m2", "property": "Mössbauer parameters", "of": {"nucleus": "119Sn"}, "method": {"name": "r²SCAN", "program": "dft", "known_error": "In our tests its isomer shifts missed 27 measured ones by 0.12 mm/s on average, and its splittings were typically a quarter off, and too large for tin(II)."}, "notes": ["The parameters are for atoms at rest. Velocities are for the γ ray of 23.87 keV. The splitting has the sign of eQVzz, for the excited level's tabulated quadrupole moment Q of −132 mb (Stone, IAEA, INDC(NDS)-0833, 2021).", "The isomer shift is against CaSnO₃ or SnO₂, from the density at the nucleus by a straight line that is fitted to the measured shifts of 27 sites. How well it ranks similar crystals hasn't been tested.", "Spin–orbit coupling is left out, which can move the gradients at and beside Sn. In our tests it moved some heavy elements' by next to nothing, and Bi's in Bi₂Se₃ by over half."], "values": {"sites": {"Sn": {"isomer_shift_mm_per_s": 1.82, "quadrupole_splitting_mm_per_s": -1.32, "Vzz_1e21_V_per_m2": 15.1, "asymmetry": 0.59, "Vzz_axis": "along c (towards a neighbouring Sn)"}}}, "structure": {"cell": {"a": 4.497, "c": 11.906}, "sites": [["La", "2a", 0, 0, 0], ["Mg", "2c", 0, 0.5, 0.25], ["Cu", "2d", 0, 0.5, 0.75], ["Sn", "4e", 0, 0, 0.3813]], "relaxed_in": "r²SCAN", "starting_structure": "a calculated one from the Alexandria database"}, "ground_state": {"method": "r²SCAN", "program": "dft", "energy_above_hull_meV_per_atom": 83, "magnetic_order": "none"}, "notes_on_the_results": {"notes": ["By Löwdin's projections, Sn's valence shell holds 1.48 s and 3.47 p electrons, of which the p orbital along the axis of Vzz holds 0.99 electrons, and the two across it 1.24 each on average. These counts move charge from anions to cations, so they compare only between sites with like neighbours, and to about 0.03 electron. In our tests such counts followed large changes of a gradient, but not always those of about 10%. In a few test crystals an s electron was worth about +3.6 mm/s of shift, and a p electron −0.4."]}, "run_times": {"this_property": ["r²SCAN single point with electric field gradients (5 atoms, 3,888 k-points): 17 s on 16 vCPUs (AMD EPYC).", "r²SCAN single point with electric field gradients (5 atoms, 1,600 k-points): 64 s on 4 vCPUs (Intel Xeon).", "r²SCAN single point (5 atoms, 864 k-points): 41 s on 4 vCPUs (Intel Xeon).", "Together these used 12 vCPU-minutes."]}}